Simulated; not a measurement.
{"formula": "Y6AgGa5", "space_group": "Cmmm", "property": "electric field gradients and quadrupole couplings", "method": {"name": "r²SCAN", "program": "dft", "known_error": "In our tests on 74 crystals, 83 quadrupole couplings of various elements lay typically 10% from the measured ones, and within 25% four times in five, though small ones can be far off."}, "notes": ["The gradients are for atoms at rest. Vzz is the tensor's principal value of largest size. A coupling is the size of eQVzz/h, for the isotope's tabulated quadrupole moment Q (Stone, IAEA, INDC(NDS)-0833, 2021). A site's number counts its element's sites in the structure's order."], "caution": "Some of these results are doubtful; see the notes after them.", "values": {"sites": {"Y1": {"Vzz_1e21_V_per_m2": 0.48, "asymmetry": 0.0}, "Y2": {"Vzz_1e21_V_per_m2": -0.7, "asymmetry": 0.98}, "Ag": {"Vzz_1e21_V_per_m2": 0.67, "asymmetry": 0.18}, "Ga1": {"Vzz_1e21_V_per_m2": -3.76, "asymmetry": 0.23, "Vzz_axis": "along c", "isotope": "69Ga", "quadrupole_coupling_size_MHz": 15.5, "highest_NQR_line_MHz": 7.84}, "Ga2": {"Vzz_1e21_V_per_m2": 2.6, "asymmetry": 0.46, "Vzz_axis": "along c", "isotope": "69Ga", "quadrupole_coupling_size_MHz": 10.8, "highest_NQR_line_MHz": 5.56}, "Ga3": {"Vzz_1e21_V_per_m2": -0.4, "asymmetry": 0.46, "Vzz_axis": "along c", "isotope": "69Ga", "quadrupole_coupling_size_MHz": 1.65, "highest_NQR_line_MHz": 0.853}}}, "structure": {"cell": {"a": 5.065, "b": 15.225, "c": 7.147}, "sites": [["Y", "4k", 0, 0, 0.2532], ["Y", "8n", 0, 0.3317, 0.2506], ["Ag", "2b", 0.5, 0, 0], ["Ga", "2c", 0.5, 0, 0.5], ["Ga", "4i", 0, 0.1604, 0], ["Ga", "4j", 0, 0.1657, 0.5]], "relaxed_in": "r²SCAN", "starting_structure": "a calculated one from the Alexandria database"}, "ground_state": {"method": "r²SCAN", "program": "dft", "energy_above_hull_meV_per_atom": 85, "magnetic_order": "none"}, "notes_on_the_results": {"notes": ["At Ga3, a coarser mesh of k-points changes the gradient by 6%.", "By Löwdin's projections, Ga1's p orbital along the axis of Vzz holds 0.95 electrons, and the two across it 0.77 each on average; Ga2's p orbital along the axis of Vzz holds 0.76 electrons, and the two across it 0.87 each on average; Ga3's p orbital along the axis of Vzz holds 0.79 electrons, and the two across it 0.79 each on average. These counts move charge from anions to cations, so they compare only between sites with like neighbours, and to about 0.03 electron. In our tests an imbalance of under 0.2 electron followed the gradient poorly.", "At Y1, Y2 and Ag, a coarser mesh of k-points may change the gradient by up to a quarter, or by 0.04 × 10²¹ V/m² where it is small.", "Where the asymmetry is near 1, Vzz's sign and axis say little."]}, "run_times": {"this_property": ["r²SCAN single point with electric field gradients, 2 runs (12 atoms): 7 s (320 k-points) and 21 s (648 k-points) on 16 vCPUs.", "r²SCAN single point (12 atoms, 320 k-points): 19 s on 16 vCPUs (Intel Xeon).", "Together these used 13 vCPU-minutes."]}}